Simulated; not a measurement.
{"formula": "Co7Ir3", "space_group": "Amm2", "property": "magnetocrystalline anisotropy and orbital moments", "method": {"name": "r²SCAN with spin–orbit coupling, in the projected form, by second variation, summed by tetrahedra", "program": "dft", "known_error": "On 20 ferromagnetic metals in our tests, given their measured structures and orders, it had the measured easy direction for 16 and the anisotropy constant within a factor of two for 10, but another order can reverse its sign. r²SCAN has no unique form for spins that can tilt. On 60 random magnets with small cells, in the DFT code but with smearing, older PAW data and coarser k-meshes, the spin–orbit part in its multicollinear form, which we trust less, differed from the projected form's by a median of 21%, and had the other sign for 6. In the projected form, second variation came within 10% of self-consistent runs for 56 of the 58 of those that had both."}, "notes": ["The anisotropy field is 2K/M, the magnetic hardness is √(K/μ₀M²), and the bound on the energy product is for a coercivity as large as that field.", "With so heavy an element, second variation can be a third off a self-consistent result.", "The anisotropy is for 0 K, and includes the dipolar energy. We haven't tested the orbital moments against measurements.", "An element's sites are numbered as they come in the structure.", "The remaining notes are on the crystal's structure and ground state.", "r²SCAN puts the magnetic metals Cr, Fe and Co too low in energy beside many of their compounds, so one that has been made can seem unstable, most of all where that element is among its competing phases.", "r²SCAN can give a metal moments that are too large, or that the real one lacks, and can choose the wrong order."], "structure": {"cell": {"a": 3.653, "b": 3.636, "c": 18.2}, "sites": [["Co", "2a", 0, 0, 0], ["Co", "2a", 0, 0, 0.1902], ["Co", "2a", 0, 0, 0.3936], ["Co", "2a", 0, 0, 0.597], ["Co", "2b", 0.5, 0, 0.0984], ["Co", "2b", 0.5, 0, 0.288], ["Co", "2b", 0.5, 0, 0.6901], ["Ir", "2a", 0, 0, 0.789], ["Ir", "2b", 0.5, 0, 0.4985], ["Ir", "2b", 0.5, 0, 0.8941]], "relaxed_in": "r²SCAN", "starting_structure": "a calculated one from the Alexandria database"}, "values": {"anisotropy_constant_MJ_per_m3": 0.75, "anisotropy_energy_meV_per_magnetic_atom": 0.08, "easy_axis": "a", "hard_axis": "c", "direction_is_clear_of_the_k_point_error": true, "anisotropy_field_T": 1.3, "magnetic_hardness_parameter": 0.66, "bound_on_the_energy_product_kJ_per_m3": 427, "spin_magnetisation_T": 1.46, "orbital_moments_μB": {"spins along a": {"Co1": 0.088, "Co2": 0.076, "Co3": 0.079, "Co4": 0.07, "Co5": 0.078, "Co6": 0.082, "Co7": 0.08, "Ir1": 0.077, "Ir2": 0.061, "Ir3": 0.05}, "spins along b": {"Co1": 0.079, "Co2": 0.076, "Co3": 0.078, "Co4": 0.077, "Co5": 0.078, "Co6": 0.087, "Co7": 0.075, "Ir1": 0.06, "Ir2": 0.101, "Ir3": 0.057}}}, "ground_state": {"method": "r²SCAN", "program": "dft", "energy_above_hull_meV_per_atom": 53, "magnetic_order": "ferromagnetic"}, "notes_on_the_results": {"notes": ["Spin–orbit coupling is added to the collinear state by second variation. In r²SCAN the spin moments within atomic spheres are Co1 2.01, Co2 2.03, Co3 2.10, Co4 2.00, Co5 2.02, Co6 2.03, Co7 1.97, Ir1 0.61, Ir2 0.62, Ir3 0.47 μB. The magnetic atoms are taken to be those of Co1, Co2, Co3, Co4, Co5, Co6 and Co7.", "The easiest direction is a. Spins along b cost 0.080 meV per magnetic atom more, and along c, the hardest, 0.364. The barrier between the first two is K = 0.75 MJ/m³, to within about 0.23 from the k-points and how they are summed.", "In meV per magnetic atom, the energy along b less that along a is made of +0.119 from spin–orbit coupling in second variation with smearing, −0.038 from removing the smearing and +0.000 from the dipolar fields between the atoms (without a sample's shape). Half the change in each element's spin–orbit energy is Co +0.028, Ir +0.168. That splits what two elements cause together equally between them, and would add up to the first part if second order were exact. Here the shares add up to +0.196, which is far from it, so they are at best a rough guide to which element causes the anisotropy.", "Orbital moments are means over a site's atoms, projected on orthogonalised (Löwdin) atomic orbitals, in second variation, and positive where parallel to the atom's spin.", "The dipolar part is summed over the spin density of the run without spin–orbit coupling. It leaves out each atom's field on itself, taking an atom to be all the points that lie nearest to it.", "In its projected form, r²SCAN sees the spin density only along the direction that is being tested, so a tilt of the spins away from that direction has no exchange field.", "The finest k-mesh has 7,560 points. The directions' energies are summed on it by tetrahedra, which have no smearing but converge more slowly with the k-mesh. The density, the spin and orbital moments and the elements' shares have a Gaussian smearing of 0.1 eV. The PAW data and the cutoff, of 627 eV, are the defaults of the DFT code."]}, "run_times": {"this_property": ["r²SCAN single point (10 atoms, 280 k-points, spin-polarised): 99 s on 8 vCPUs (Intel Xeon).", "NumPy and SciPy, dipolar sum over the spin density: 7 s on 8 vCPUs (Intel Xeon).", "r²SCAN single point with force-theorem magnetic anisotropy, continued from the converged state, 2 runs (10 atoms, 280 k-points, spin-polarised): 10 min (2,240-point k-mesh for the non-self-consistent bands) and 22 min (7,560-point k-mesh for the non-self-consistent bands) on 8 vCPUs (Intel Xeon).", "Together these used 4.5 vCPU-hours."]}}